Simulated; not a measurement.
{"formula": "Tl2PaU2Se6", "space_group": "C2/m", "property": "magnetic ground state among collinear orders", "method": {"name": "r²SCAN+rVV10", "program": "dft", "known_error": "On compounds of Ce, Yb and the actinides in our tests, it told rightly whether a magnet has a net moment or is an antiferromagnet in 29 of 41, and gave moments to 30 of 43 that have no magnetic order. Its competing phases and elements may have used any of our builds. Put on one zero, their energies agreed within 0.13 meV per atom in nine of ten, but about one magnetic run in fifty ended in another state."}, "notes": ["The moments are spins alone, and a site's is that within a sphere whose radius is about 0.4 of its atom's shortest bond.", "A label such as Se1 counts that element's sites, in the structure's order.", "The values with spin–orbit coupling rest on a further run, with no atom moved and the spins started along c. All the others leave it out. A small change in an actinide's spin doesn't show that the coupling matters little.", "Few compounds of Pa have been made, so a missing competing phase is likelier than usual.", "A partly filled 5f shell has several states in r²SCAN, and a calculation can end in one that is up to 0.1 eV per atom above the lowest, with another gap and another ranking of the magnetic orders.", "The moments on protactinium and uranium are the spins alone, without the orbital moment, which opposes the spin and is usually as large or larger. The real moments on protactinium and uranium, and their order, may be quite different, or they may vanish.", "r²SCAN puts the filled 5f levels of protactinium and uranium too high and the empty ones too low, so the real gap may be much wider than r²SCAN's.", "The ground state's two gaps alone don't show whether spin–orbit coupling has inverted the bands.", "With spin–orbit coupling a gap in r²SCAN+rVV10 is usually too narrow, unless the bands are inverted, so it needn't be nearer the real one than the gap without."], "caution": "Some of these results are doubtful; see the notes after them.", "structure": {"cell": {"a": 7.276, "b": 12.576, "c": 8.1, "beta": 107.57}, "sites": [["Tl", "4g", 0, 0.1684, 0], ["Pa", "2c", 0, 0, 0.5], ["U", "4h", 0, 0.3337, 0.5], ["Se", "4i", 0.2551, 0, 0.289], ["Se", "8j", 0.2338, 0.1638, 0.7093]], "relaxed_in": "r²SCAN+rVV10", "starting_structure": "a calculated one from the Alexandria database"}, "values": {"magnetic_order": "ferromagnetic", "kind_of_order_is_decided_in_this_method": false, "net_moment_μB_per_formula_unit": 7.0, "magnetisation_T": 0.23, "site_moments_μB": {"Pa": 1.08, "U": 2.57, "Se1": -0.04, "Se2": -0.04}, "with_spin_orbit": {"sizes_of_spin_moments_μB": {"Pa": 0.99, "U": 2.43}, "net_spin_moment_μB_per_formula_unit": 6.71}, "without_it_on_the_same_k_points": {"sizes_of_spin_moments_μB": {"Pa": 1.08, "U": 2.57}, "net_spin_moment_μB_per_formula_unit": 7.0}, "list_of_orders": [{"order": "spins opposed in all of the U–U pairs at 4.18 Å, 1/3 of the Pa–U pairs at 4.20 Å and half at 8.09 Å", "energy_meV_per_magnetic_atom": -22}, {"order": "spins opposed in all of the U–U pairs at 4.18 Å, 2/3 of the Pa–U pairs at 4.20 Å and half at 8.09 Å", "energy_meV_per_magnetic_atom": -15.9}, {"order": "spins opposed in none of the U–U pairs at 4.18 Å, none of the Pa–U pairs at 4.20 Å and all at 8.09 Å", "energy_meV_per_magnetic_atom": -0.6}, {"order": "parallel spins", "energy_meV_per_magnetic_atom": 0}]}, "ground_state": {"method": "r²SCAN+rVV10", "program": "dft", "energy_above_hull_meV_per_atom": 45}, "notes_on_the_results": {"notes": ["By their coarse meshes of k-points, the list's energies can be several meV off.", "The magnetic order is undecided, since the states that were compared may fill their orbitals differently. The values are for the one that ends lowest.", "This is the lowest state found from 13 collinear starts. The list's distances and energies, per Pa or U atom, are from rougher runs with fewer k-points, on the structure relaxed from parallel spins. With the two compared states relaxed and with the full k-points, the best other state lies 17.6 meV per Pa or U atom higher. The list leaves out further states, from +22 up.", "The rougher runs and the final ones disagree by far more than their k-points explain, so they probably reached different fillings of the orbitals. So the differences from parallel spins in the list aren't couplings of the spins, and the order is in doubt."]}}